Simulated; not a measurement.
{"formula": "FeCl2", "space_group": "R-3m", "property": "a calculation that gave no result", "of": "the electronic and static permittivities, Born charges and optical vibrations at Γ", "method": {"name": "the dielectric response, starting from the crystal as relaxed in r²SCAN0", "program": "our DFT code", "in_general": "Perturbation theory gives the electronic permittivity and, except in most magnets, the Born charges. Where it can't take the ground state's functional, another stands in. Harmonic vibrations give the ions' part. Against measurements, r²SCAN's electronic permittivity was typically 5% off (HSE06's 2%), at worst 31% high or 66% low, and the top frequency 3%. Across 120 crystals, r²SCAN's static permittivity was typically 4% off below 20, and 21% above. Our DFT code gives the electrons' response and force constants. A repeat uses VASP. Our own scripts take slopes where runs give only forces or Berry phases, impose symmetry and sum rules, find the modes, and apply Gonze and Lee's formulas."}, "notes": ["Its times may leave out other runs that it had begun."], "structure": {"cell": {"a": 3.6, "c": 18.271}, "sites": [["Fe", "3a", 0, 0, 0], ["Cl", "6c", 0, 0, 0.2585]], "relaxed_in": "r²SCAN0", "starting_structure": "a calculated one from the Materials Project"}, "notes_on_the_results": {"notes": ["The electrons, or their response, did not reach self-consistency."]}, "run_times": {"this_calculation": ["Our DFT code, r²SCAN+rVV10 single point (12 atoms, 36 k-points, spin-polarised): 24 s on 4 vCPUs (AMD EPYC).", "Our DFT code, r²SCAN+rVV10 single point (12 atoms, 192 k-points, spin-polarised): 26 s on 16 vCPUs (AMD EPYC).", "Our DFT code, r²SCAN+rVV10 relaxation, 2 runs (12 atoms, spin-polarised): 39 s (144 k-points, 2 steps) and 2.1 min (72 k-points, 13 steps) on 16 vCPUs (AMD EPYC).", "Our DFT code, r²SCAN+rVV10 single point with band energies, 2 runs (12 atoms, 144 k-points, spin-polarised): 28 s (bands at 5 k-points) and 46 s (bands at 171 k-points) on 16 vCPUs (Intel Xeon).", "Our DFT code, r²SCAN+rVV10 finite-difference Γ-point phonons with their ground state, with its SCF unconverged, 2 runs (12 atoms, 144 k-points, spin-polarised): 8.9 to 28 min each on 16 vCPUs.", "Together these used 11 vCPU-hours."]}}